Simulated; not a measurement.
{"series": "Guests on La's site in LaAlO3 (R-3c)", "what_changes": "the guest", "about": "These values are gathered from the members' own records, and the series may have further members that aren't given here. A pair of members is compared in the methods that have both. The methods disagree on it if two put it in opposite orders, each by more than any stated margin, and it's otherwise too close to tell if one is within that margin. Signs are counted likewise. A percentage is null where the mean size is within the margin. Agreement between methods doesn't show that they're right.", "quantities": [{"quantity": "the donor level, at which it stops being positive, in eV below the conduction-band bottom", "methods_and_checks": ["Each member is one guest atom in a supercell at one k-point, corrected for the cell's size, and usually by a larger cell in r²SCAN, which in narrow gaps has four. With VASP its structures were searched for in PBEsol and relaxed in r²SCAN, with rVV10 where that is named. The hybrids HSE06 and DD-RSH-CAM, in our DFT code, start mainly from those and from each other's, and r²SCAN's levels are set against HSE06's band edges, so the three aren't independent. Spin–orbit coupling is left out. Where an element has several sites, members may be on different ones. A value that isn't settled is left out, and the members' own records have further doubts. On 104 measured levels r²SCAN was 14% of the gap off on average, which passed our mark. It missed on 3d metals on a site and in Ge. On 105 measured levels HSE06 was 13% of the gap off on average, which passed our mark. It missed on 3d metals on a site, on interstitials and in Ge. On 98 measured levels DD-RSH-CAM was 16% of the gap off on average, which passed our mark. It missed on 3d metals on a site, on interstitials, in Ge, on single acceptors, on interstitial hydrogen and on 3d metals. The tests of the method as it's run here weren't blind: the calculation, and our rules for which values count, were refined after results on those cases had been seen, though nothing was fitted to them. In earlier blind tests against measurement, all three passed our mark on hydrogen and missed it on single donors, and r²SCAN passed it on 3d metals and missed it on single acceptors. A level in the gap is never negative, so the tally of signs says nothing here."], "members": [{"member": "Li", "note": "None is counted, though there may be one, in each method. It has no larger supercell."}, {"member": "Be", "note": "It is (+1/−1) in HSE06. It isn't settled in r²SCAN. It has no larger supercell.", "HSE06": 4.82, "DD-RSH-CAM": 5.12}, {"member": "B", "note": "It rests on a trapped carrier's orbital in r²SCAN. It has no larger supercell.", "r²SCAN": 4.62, "HSE06": 5.01, "DD-RSH-CAM": 5.07}, {"member": "C", "note": "It is (+1/−1) in each method.", "r²SCAN": 2.31, "HSE06": 2.2, "DD-RSH-CAM": 2.33}, {"member": "Na", "note": "None is counted, though there may be one, in each method."}, {"member": "Mg", "note": "It is (+1/−1) in HSE06 and DD-RSH-CAM. It isn't settled in r²SCAN. It has no larger supercell.", "HSE06": 4.75, "DD-RSH-CAM": 4.91}, {"member": "Si", "note": "It is (+1/−1) in each method.", "r²SCAN": 1.82, "HSE06": 1.88, "DD-RSH-CAM": 2.04}, {"member": "P", "note": "It is (+2/0) in each method.", "r²SCAN": 3.09, "HSE06": 3.09, "DD-RSH-CAM": 3.2}, {"member": "K", "note": "None is counted, though there may be one, in each method. It has no larger supercell."}, {"member": "Ca", "note": "It is (+1/−1) in HSE06 and DD-RSH-CAM. It isn't settled in r²SCAN.", "HSE06": 5.01, "DD-RSH-CAM": 5.16}, {"member": "Sc", "note": "It is (+2/0) in HSE06 and DD-RSH-CAM. It rests on a trapped carrier's orbital in r²SCAN. It has no larger supercell.", "r²SCAN": 4.77, "HSE06": 4.92, "DD-RSH-CAM": 5.09}, {"member": "Ti", "r²SCAN": 2.62, "HSE06": 3.0, "DD-RSH-CAM": 3.47}, {"member": "V", "r²SCAN": 3.62, "HSE06": 3.97, "DD-RSH-CAM": 4.67}, {"member": "Cr", "note": "It is (+2/0) in DD-RSH-CAM. It has no larger supercell.", "r²SCAN": 4.21, "HSE06": 4.8, "DD-RSH-CAM": 5.69}, {"member": "Mn", "note": "It isn't settled in HSE06 and DD-RSH-CAM.", "r²SCAN": 4.18}, {"member": "Fe", "r²SCAN": 4.3, "HSE06": 4.96, "DD-RSH-CAM": 6.0}, {"member": "Co", "note": "It has no larger supercell.", "r²SCAN": 4.52, "HSE06": 5.18, "DD-RSH-CAM": 5.7}, {"member": "Ni", "r²SCAN": 4.78, "HSE06": 5.16}, {"member": "Cu", "note": "It is (+2/0) in r²SCAN. It is (+1/−1) in HSE06 and DD-RSH-CAM.", "r²SCAN": 4.84, "HSE06": 4.81, "DD-RSH-CAM": 4.98}, {"member": "Zn", "note": "It is (+1/−1) in HSE06 and DD-RSH-CAM. It isn't settled in r²SCAN. It has no larger supercell.", "HSE06": 4.85, "DD-RSH-CAM": 5.03}, {"member": "Ga", "note": "It is (+2/0) in HSE06 and DD-RSH-CAM. It rests on a trapped carrier's orbital in r²SCAN. It has no larger supercell.", "r²SCAN": 4.75, "HSE06": 4.98, "DD-RSH-CAM": 5.16}, {"member": "Ge", "note": "It is (+1/−1) in each method.", "r²SCAN": 3.31, "HSE06": 3.31, "DD-RSH-CAM": 3.41}, {"member": "As", "note": "It is (+2/0) in each method.", "r²SCAN": 4.48, "HSE06": 4.5, "DD-RSH-CAM": 4.62}, {"member": "Sr", "note": "It is (+1/−1) in DD-RSH-CAM. None is counted, though there may be one, in r²SCAN. It isn't settled in HSE06. It has no larger supercell.", "DD-RSH-CAM": 5.3}, {"member": "Y", "note": "None was found in r²SCAN. It isn't settled in HSE06 and DD-RSH-CAM. It has no larger supercell."}, {"member": "Zr", "r²SCAN": 0.87, "HSE06": 1.0, "DD-RSH-CAM": 1.35}, {"member": "Nb", "r²SCAN": 1.9, "HSE06": 2.11, "DD-RSH-CAM": 2.43}, {"member": "Mo", "r²SCAN": 2.34, "HSE06": 2.56, "DD-RSH-CAM": 3.02}, {"member": "Ru", "r²SCAN": 3.37, "HSE06": 3.69, "DD-RSH-CAM": 4.28}, {"member": "Rh", "note": "It is (+2/0) in each method.", "r²SCAN": 4.38, "HSE06": 4.69, "DD-RSH-CAM": 5.04}, {"member": "Pd", "r²SCAN": 4.3, "HSE06": 4.67, "DD-RSH-CAM": 5.08}, {"member": "Ag", "note": "It is (+2/0) in HSE06. It is (+1/−1) in DD-RSH-CAM. It isn't settled in r²SCAN.", "HSE06": 5.02, "DD-RSH-CAM": 5.09}, {"member": "Cd", "note": "It is (+1/−1) in HSE06 and DD-RSH-CAM. It isn't settled in r²SCAN.", "HSE06": 4.91, "DD-RSH-CAM": 5.06}, {"member": "In", "note": "None is counted, though there may be one, in r²SCAN. It isn't settled in HSE06 and DD-RSH-CAM. It has no larger supercell."}, {"member": "Sn", "note": "It is (+1/−1) in each method.", "r²SCAN": 2.99, "HSE06": 3.08, "DD-RSH-CAM": 3.27}, {"member": "Sb", "note": "It is (+2/0) in each method.", "r²SCAN": 3.93, "HSE06": 4.01, "DD-RSH-CAM": 4.21}, {"member": "Ba", "note": "It is (+1/−1) in DD-RSH-CAM. None is counted, though there may be one, in r²SCAN. It isn't settled in HSE06. It has no larger supercell.", "DD-RSH-CAM": 5.25}, {"member": "Ce", "r²SCAN": 2.99, "HSE06": 3.65, "DD-RSH-CAM": 3.95}, {"member": "Gd", "note": "None was found in r²SCAN. It isn't settled in HSE06 and DD-RSH-CAM. Its 4f electrons are held in the core. It has no larger supercell."}, {"member": "Er", "note": "None is counted, though there may be one, in r²SCAN. It isn't settled in HSE06 and DD-RSH-CAM. Its 4f electrons are held in the core. It has no larger supercell."}, {"member": "Hf", "note": "It isn't settled in r²SCAN. It has no larger supercell.", "HSE06": 0.62, "DD-RSH-CAM": 0.93}, {"member": "Ta", "r²SCAN": 1.22, "HSE06": 1.37, "DD-RSH-CAM": 1.64}, {"member": "W", "r²SCAN": 1.5, "HSE06": 1.57, "DD-RSH-CAM": 1.94}, {"member": "Re", "note": "HSE06 isn't given the part of the larger supercell's change that it has already gained.", "r²SCAN": 2.1, "HSE06": 2.23, "DD-RSH-CAM": 2.37}, {"member": "Pt", "r²SCAN": 3.85, "HSE06": 4.06, "DD-RSH-CAM": 4.38}, {"member": "Au", "note": "It rests on a trapped carrier's orbital in r²SCAN. It has no larger supercell.", "r²SCAN": 4.38, "HSE06": 4.91, "DD-RSH-CAM": 5.14}, {"member": "Pb", "note": "It is (+1/−1) in HSE06 and DD-RSH-CAM.", "r²SCAN": 4.22, "HSE06": 4.38, "DD-RSH-CAM": 4.64}, {"member": "Bi", "note": "None is counted, though there may be one, in each method."}]}, {"quantity": "the acceptor level, at which it turns negative, in eV above the valence-band top", "methods_and_checks": ["Each member is one guest atom in a supercell at one k-point, corrected for the cell's size, and usually by a larger cell in r²SCAN, which in narrow gaps has four. With VASP its structures were searched for in PBEsol and relaxed in r²SCAN, with rVV10 where that is named. The hybrids HSE06 and DD-RSH-CAM, in our DFT code, start mainly from those and from each other's, and r²SCAN's levels are set against HSE06's band edges, so the three aren't independent. Spin–orbit coupling is left out. Where an element has several sites, members may be on different ones. A value that isn't settled is left out, and the members' own records have further doubts. On 104 measured levels r²SCAN was 14% of the gap off on average, which passed our mark. It missed on 3d metals on a site and in Ge. On 105 measured levels HSE06 was 13% of the gap off on average, which passed our mark. It missed on 3d metals on a site, on interstitials and in Ge. On 98 measured levels DD-RSH-CAM was 16% of the gap off on average, which passed our mark. It missed on 3d metals on a site, on interstitials, in Ge, on single acceptors, on interstitial hydrogen and on 3d metals. The tests of the method as it's run here weren't blind: the calculation, and our rules for which values count, were refined after results on those cases had been seen, though nothing was fitted to them. In earlier blind tests against measurement, all three passed our mark on hydrogen and missed it on single donors, and r²SCAN passed it on 3d metals and missed it on single acceptors. A level in the gap is never negative, so the tally of signs says nothing here."], "members": [{"member": "Li", "note": "It is (0/−2) in HSE06. It isn't settled in r²SCAN. It has no larger supercell.", "HSE06": 0.74, "DD-RSH-CAM": 1.43}, {"member": "Be", "note": "It is (+1/−1) in HSE06. It rests on a trapped carrier's orbital in r²SCAN. It has no larger supercell.", "r²SCAN": 0.91, "HSE06": 0.65, "DD-RSH-CAM": 1.45}, {"member": "B", "note": "It is (0/−2) in each method. It has no larger supercell.", "r²SCAN": 4.89, "HSE06": 5.06, "DD-RSH-CAM": 5.84}, {"member": "C", "note": "It is (+1/−1) in each method.", "r²SCAN": 3.01, "HSE06": 3.28, "DD-RSH-CAM": 4.09}, {"member": "Na", "note": "It is (0/−2) in HSE06 and DD-RSH-CAM. It isn't settled in r²SCAN.", "HSE06": 0.6, "DD-RSH-CAM": 1.37}, {"member": "Mg", "note": "It is (+1/−1) in HSE06 and DD-RSH-CAM. It rests on a trapped carrier's orbital in r²SCAN. It has no larger supercell.", "r²SCAN": 0.77, "HSE06": 0.73, "DD-RSH-CAM": 1.51}, {"member": "Si", "note": "It is (+1/−1) in each method.", "r²SCAN": 3.5, "HSE06": 3.6, "DD-RSH-CAM": 4.38}, {"member": "P", "note": "None is counted, though there may be one, in each method."}, {"member": "K", "note": "It isn't settled in r²SCAN. It has no larger supercell.", "HSE06": 0.54, "DD-RSH-CAM": 1.27}, {"member": "Ca", "note": "It is (+1/−1) in HSE06 and DD-RSH-CAM. It rests on a trapped carrier's orbital in r²SCAN.", "r²SCAN": 0.61, "HSE06": 0.47, "DD-RSH-CAM": 1.25}, {"member": "Sc", "note": "It has no larger supercell.", "r²SCAN": 4.86, "HSE06": 4.96, "DD-RSH-CAM": 5.71}, {"member": "Ti", "r²SCAN": 3.98, "HSE06": 3.98, "DD-RSH-CAM": 4.61}, {"member": "V", "r²SCAN": 3.29, "HSE06": 3.21, "DD-RSH-CAM": 3.73}, {"member": "Cr", "note": "It has no larger supercell.", "r²SCAN": 3.26, "HSE06": 3.0, "DD-RSH-CAM": 3.56}, {"member": "Mn", "note": "It isn't settled in HSE06 and DD-RSH-CAM.", "r²SCAN": 2.06}, {"member": "Fe", "r²SCAN": 2.34, "HSE06": 2.07, "DD-RSH-CAM": 3.08}, {"member": "Co", "note": "It has no larger supercell.", "r²SCAN": 1.53, "HSE06": 1.11, "DD-RSH-CAM": 1.69}, {"member": "Ni", "r²SCAN": 1.41, "HSE06": 1.0, "DD-RSH-CAM": 0.88}, {"member": "Cu", "note": "It is (+1/−1) in HSE06 and DD-RSH-CAM.", "r²SCAN": 1.14, "HSE06": 0.67, "DD-RSH-CAM": 1.44}, {"member": "Zn", "note": "It is (+1/−1) in HSE06 and DD-RSH-CAM. It rests on a trapped carrier's orbital in r²SCAN. It has no larger supercell.", "r²SCAN": 0.77, "HSE06": 0.62, "DD-RSH-CAM": 1.39}, {"member": "Ga", "note": "It is (0/−2) in each method. It has no larger supercell.", "r²SCAN": 3.25, "HSE06": 3.36, "DD-RSH-CAM": 4.15}, {"member": "Ge", "note": "It is (+1/−1) in each method.", "r²SCAN": 2.01, "HSE06": 2.17, "DD-RSH-CAM": 3.0}, {"member": "As", "r²SCAN": 3.97, "HSE06": 4.07, "DD-RSH-CAM": 4.92}, {"member": "Sr", "note": "It is (+1/−1) in DD-RSH-CAM. It rests on a trapped carrier's orbital in r²SCAN. It isn't settled in HSE06. It has no larger supercell.", "r²SCAN": 0.62, "DD-RSH-CAM": 1.11}, {"member": "Y", "note": "None was found in r²SCAN. It isn't settled in HSE06 and DD-RSH-CAM. It has no larger supercell."}, {"member": "Zr", "r²SCAN": 5.3, "HSE06": 5.41, "DD-RSH-CAM": 6.15}, {"member": "Nb", "r²SCAN": 4.9, "HSE06": 4.95, "DD-RSH-CAM": 5.74}, {"member": "Mo", "r²SCAN": 4.2, "HSE06": 4.22, "DD-RSH-CAM": 4.98}, {"member": "Ru", "r²SCAN": 2.76, "HSE06": 2.68, "DD-RSH-CAM": 3.36}, {"member": "Rh", "r²SCAN": 2.65, "HSE06": 2.57, "DD-RSH-CAM": 3.16}, {"member": "Pd", "r²SCAN": 1.89, "HSE06": 1.79, "DD-RSH-CAM": 2.14}, {"member": "Ag", "note": "It is (+1/−1) in DD-RSH-CAM. It isn't settled in r²SCAN.", "HSE06": 0.84, "DD-RSH-CAM": 1.33}, {"member": "Cd", "note": "It is (+1/−1) in HSE06 and DD-RSH-CAM. It rests on a trapped carrier's orbital in r²SCAN.", "r²SCAN": 0.63, "HSE06": 0.57, "DD-RSH-CAM": 1.36}, {"member": "In", "note": "It is (0/−2) in each method. It has no larger supercell.", "r²SCAN": 3.58, "HSE06": 3.56, "DD-RSH-CAM": 4.25}, {"member": "Sn", "note": "It is (+1/−1) in each method.", "r²SCAN": 2.33, "HSE06": 2.4, "DD-RSH-CAM": 3.15}, {"member": "Sb", "note": "None is counted, though there may be one, in each method."}, {"member": "Ba", "note": "It is (+1/−1) in DD-RSH-CAM. It rests on a trapped carrier's orbital in r²SCAN. It isn't settled in HSE06. It has no larger supercell.", "r²SCAN": 0.67, "DD-RSH-CAM": 1.16}, {"member": "Ce", "note": "None was found in each method."}, {"member": "Gd", "note": "None was found in r²SCAN. It isn't settled in HSE06 and DD-RSH-CAM. Its 4f electrons are held in the core. It has no larger supercell."}, {"member": "Er", "note": "None is counted, though there may be one, in r²SCAN. It isn't settled in HSE06 and DD-RSH-CAM. Its 4f electrons are held in the core. It has no larger supercell."}, {"member": "Hf", "note": "None is counted, though there may be one, in r²SCAN and HSE06. It has no larger supercell.", "DD-RSH-CAM": 6.4}, {"member": "Ta", "r²SCAN": 5.09, "HSE06": 5.22, "DD-RSH-CAM": 6.02}, {"member": "W", "r²SCAN": 4.72, "HSE06": 4.88, "DD-RSH-CAM": 5.75}, {"member": "Re", "note": "HSE06 isn't given the part of the larger supercell's change that it has already gained.", "r²SCAN": 4.07, "HSE06": 4.13, "DD-RSH-CAM": 4.7}, {"member": "Pt", "r²SCAN": 2.62, "HSE06": 2.51, "DD-RSH-CAM": 3.21}, {"member": "Au", "note": "It is (0/−2) in each method. It has no larger supercell.", "r²SCAN": 1.74, "HSE06": 1.72, "DD-RSH-CAM": 2.22}, {"member": "Pb", "note": "It is (+1/−1) in HSE06 and DD-RSH-CAM.", "r²SCAN": 1.12, "HSE06": 1.1, "DD-RSH-CAM": 1.78}, {"member": "Bi", "r²SCAN": 5.04, "HSE06": 4.96, "DD-RSH-CAM": 5.68}], "agreement": {"margin": 0.05, "all methods": {"on_each_member's_sign": {"agree": 40, "disagree": 0}, "on_each_pair's_order": {"agree": 705, "disagree": 31, "too_close_to_tell": 36}}, "HSE06 against DD-RSH-CAM": {"on_each_member's_sign": {"agree": 38, "disagree": 0}, "on_each_pair's_order": {"agree": 660, "disagree": 19, "too_close_to_tell": 24}, "mean_difference": -0.693, "mean_absolute_difference_as_percent_of_the_mean_size": 21.1, "mean_absolute_difference_in_changes_between_members_as_percent_of_their_mean_size": 8.7}, "r²SCAN against DD-RSH-CAM": {"on_each_member's_sign": {"agree": 36, "disagree": 0}, "on_each_pair's_order": {"agree": 585, "disagree": 21, "too_close_to_tell": 24}, "mean_difference": -0.644, "mean_absolute_difference_as_percent_of_the_mean_size": 19.8, "mean_absolute_difference_in_changes_between_members_as_percent_of_their_mean_size": 15.9}}}, {"quantity": "formation energy from the elements at 0 K, with the Fermi level in mid-gap, in eV", "methods_and_checks": ["The guest comes from its element at 0 K, and any atom that it replaces returns to its own, so no compound limits their chemical potentials. The Fermi level is in the middle of HSE06's gap, and each method has its own lowest charge there. The elements have r²SCAN's structures and magnetic orders in each method, but for weak moments and moves worth under 0.05 eV, and any change that r²SCAN found in a larger supercell is added in each. Unless it's noted otherwise, the r²SCAN and rev-vdW-DF2 values are VASP's, shifted by our DFT code's difference from it on single points in r²SCAN. The HSE06 value comes from the same code and supercells as its levels, with no dispersion forces. The rev-vdW-DF2 value comes from single points in VASP on r²SCAN's structures and spins, at each charge within 0.5 eV of the lowest in r²SCAN. HSE06's and rev-vdW-DF2's formation energies haven't been checked against measurements."], "members": [{"member": "Li", "note": "HSE06's value rests on elemental La, and a hybrid is poorly suited to a metal with partly filled d bands. It has no larger supercell.", "r²SCAN": 5.45, "HSE06": 5.18, "rev-vdW-DF2": 5.03}, {"member": "Be", "note": "HSE06's value rests on elemental La, and a hybrid is poorly suited to a metal with partly filled d bands. It has no larger supercell.", "r²SCAN": 5.44, "HSE06": 5.1, "rev-vdW-DF2": 5.15}, {"member": "B", "note": "HSE06's value rests on elemental La, and a hybrid is poorly suited to a metal with partly filled d bands. It has no larger supercell.", "r²SCAN": 6.2, "HSE06": 5.75, "rev-vdW-DF2": 6.03}, {"member": "C", "note": "HSE06's value rests on elemental La, and a hybrid is poorly suited to a metal with partly filled d bands. The shift of VASP's values is 0.33 eV downwards.", "r²SCAN": 10.92, "HSE06": 10.35, "rev-vdW-DF2": 10.66}, {"member": "Na", "note": "HSE06's value rests on elemental La, and a hybrid is poorly suited to a metal with partly filled d bands.", "r²SCAN": 5.19, "HSE06": 5.04, "rev-vdW-DF2": 4.91}, {"member": "Mg", "note": "HSE06's value rests on elemental La, and a hybrid is poorly suited to a metal with partly filled d bands. It has no larger supercell.", "r²SCAN": 4.44, "HSE06": 4.31, "rev-vdW-DF2": 4.1}, {"member": "Si", "note": "HSE06's value rests on elemental La, and a hybrid is poorly suited to a metal with partly filled d bands.", "r²SCAN": 6.16, "HSE06": 5.8, "rev-vdW-DF2": 6.08}, {"member": "P", "note": "HSE06's value rests on elemental La, and a hybrid is poorly suited to a metal with partly filled d bands.", "r²SCAN": 7.84, "HSE06": 7.44, "rev-vdW-DF2": 7.46}, {"member": "K", "note": "HSE06's value rests on elemental La, and a hybrid is poorly suited to a metal with partly filled d bands. It has no larger supercell.", "r²SCAN": 5.23, "HSE06": 5.24, "rev-vdW-DF2": 4.8}, {"member": "Ca", "note": "HSE06's value rests on elemental La, and a hybrid is poorly suited to a metal with partly filled d bands.", "r²SCAN": 2.0, "HSE06": 2.01, "rev-vdW-DF2": 1.76}, {"member": "Sc", "note": "HSE06's value rests on elemental La and Sc, and a hybrid is poorly suited to a metal with partly filled d bands. It has no larger supercell.", "r²SCAN": 1.76, "HSE06": 1.55, "rev-vdW-DF2": 1.67}, {"member": "Ti", "note": "The charge in mid-gap is +1 in r²SCAN, 0 in HSE06, +1 in rev-vdW-DF2. HSE06's value rests on elemental La and Ti, and a hybrid is poorly suited to a metal with partly filled d bands. The shift of VASP's values is 0.23 eV downwards.", "r²SCAN": 3.96, "HSE06": 3.54, "rev-vdW-DF2": 3.93}, {"member": "V", "note": "HSE06's value rests on elemental La and V, and a hybrid is poorly suited to a metal with partly filled d bands.", "r²SCAN": 5.33, "HSE06": 4.44, "rev-vdW-DF2": 5.77}, {"member": "Cr", "note": "HSE06's value rests on elemental Cr and La, and a hybrid is poorly suited to a magnetic metal. It has no larger supercell.", "r²SCAN": 6.04, "HSE06": 5.63, "rev-vdW-DF2": 6.49}, {"member": "Mn", "r²SCAN": 5.98, "rev-vdW-DF2": 6.56}, {"member": "Fe", "note": "HSE06's value rests on elemental Fe and La, and a hybrid is poorly suited to a magnetic metal.", "r²SCAN": 7.81, "HSE06": 6.6, "rev-vdW-DF2": 8.07}, {"member": "Co", "note": "HSE06's value rests on elemental Co and La, and a hybrid is poorly suited to a magnetic metal. It has no larger supercell.", "r²SCAN": 7.95, "HSE06": 6.61, "rev-vdW-DF2": 8.43}, {"member": "Ni", "note": "HSE06's value rests on elemental La and Ni, and a hybrid is poorly suited to a magnetic metal.", "r²SCAN": 8.12, "HSE06": 7.07, "rev-vdW-DF2": 8.55}, {"member": "Cu", "note": "HSE06's value rests on elemental La, and a hybrid is poorly suited to a metal with partly filled d bands.", "r²SCAN": 9.07, "HSE06": 8.39, "rev-vdW-DF2": 8.56}, {"member": "Zn", "note": "HSE06's value rests on elemental La, and a hybrid is poorly suited to a metal with partly filled d bands. It has no larger supercell.", "r²SCAN": 7.15, "HSE06": 6.83, "rev-vdW-DF2": 6.82}, {"member": "Ga", "note": "HSE06's value rests on elemental La, and a hybrid is poorly suited to a metal with partly filled d bands. It has no larger supercell.", "r²SCAN": 7.06, "HSE06": 6.78, "rev-vdW-DF2": 6.78}, {"member": "Ge", "note": "HSE06's value rests on elemental La, and a hybrid is poorly suited to a metal with partly filled d bands.", "r²SCAN": 7.81, "HSE06": 7.56, "rev-vdW-DF2": 7.02}, {"member": "As", "note": "HSE06's value rests on elemental La, and a hybrid is poorly suited to a metal with partly filled d bands.", "r²SCAN": 8.3, "HSE06": 8.03, "rev-vdW-DF2": 7.77}, {"member": "Sr", "note": "HSE06's value rests on elemental La, and a hybrid is poorly suited to a metal with partly filled d bands. It has no larger supercell.", "r²SCAN": 1.93, "HSE06": 1.97, "rev-vdW-DF2": 1.7}, {"member": "Y", "note": "It has no larger supercell.", "r²SCAN": 0.3, "rev-vdW-DF2": 0.26}, {"member": "Zr", "note": "HSE06's value rests on elemental La and Zr, and a hybrid is poorly suited to a metal with partly filled d bands.", "r²SCAN": 1.7, "HSE06": 1.67, "rev-vdW-DF2": 1.68}, {"member": "Nb", "note": "HSE06's value rests on elemental La and Nb, and a hybrid is poorly suited to a metal with partly filled d bands.", "r²SCAN": 5.09, "HSE06": 5.07, "rev-vdW-DF2": 5.08}, {"member": "Mo", "note": "HSE06's value rests on elemental La and Mo, and a hybrid is poorly suited to a metal with partly filled d bands.", "r²SCAN": 7.57, "HSE06": 7.42, "rev-vdW-DF2": 7.75}, {"member": "Ru", "note": "The charge in mid-gap is 0 in r²SCAN, −1 in HSE06, −1 in rev-vdW-DF2. HSE06's value rests on elemental La and Ru, and a hybrid is poorly suited to a metal with partly filled d bands.", "r²SCAN": 10.12, "HSE06": 9.43, "rev-vdW-DF2": 10.14}, {"member": "Rh", "note": "HSE06's value rests on elemental La and Rh, and a hybrid is poorly suited to a metal with partly filled d bands.", "r²SCAN": 9.92, "HSE06": 9.12, "rev-vdW-DF2": 9.87}, {"member": "Pd", "note": "HSE06's value rests on elemental La and Pd, and a hybrid is poorly suited to a metal with partly filled d bands.", "r²SCAN": 9.86, "HSE06": 9.2, "rev-vdW-DF2": 9.62}, {"member": "Ag", "note": "HSE06's value rests on elemental La, and a hybrid is poorly suited to a metal with partly filled d bands.", "r²SCAN": 8.3, "HSE06": 8.07, "rev-vdW-DF2": 7.95}, {"member": "Cd", "note": "HSE06's value rests on elemental La, and a hybrid is poorly suited to a metal with partly filled d bands.", "r²SCAN": 6.75, "HSE06": 6.77, "rev-vdW-DF2": 6.56}, {"member": "In", "note": "It has no larger supercell.", "r²SCAN": 6.71, "rev-vdW-DF2": 6.58}, {"member": "Sn", "note": "HSE06's value rests on elemental La, and a hybrid is poorly suited to a metal with partly filled d bands.", "r²SCAN": 7.36, "HSE06": 7.24, "rev-vdW-DF2": 6.53}, {"member": "Sb", "note": "HSE06's value rests on elemental La, and a hybrid is poorly suited to a metal with partly filled d bands.", "r²SCAN": 7.56, "HSE06": 7.47, "rev-vdW-DF2": 7.04}, {"member": "Ba", "note": "HSE06's value rests on elemental La, and a hybrid is poorly suited to a metal with partly filled d bands. It has no larger supercell.", "r²SCAN": 2.65, "HSE06": 2.65, "rev-vdW-DF2": 2.31}, {"member": "Ce", "note": "HSE06's value rests on elemental Ce and La, and a hybrid is poorly suited to a metal with partly filled d bands.", "r²SCAN": 0.2, "HSE06": -0.6, "rev-vdW-DF2": 0.62}, {"member": "Gd", "note": "The 4f electrons of Gd are held in the core, in the metal too, which may move all these values alike by some tenths of an eV. Its 4f electrons are held in the core. It has no larger supercell.", "r²SCAN": 0.26, "rev-vdW-DF2": 0.27}, {"member": "Er", "note": "The 4f electrons of Er are held in the core, in the metal too, which may move all these values alike by some tenths of an eV. Its 4f electrons are held in the core. It has no larger supercell.", "r²SCAN": 0.5, "rev-vdW-DF2": 0.47}, {"member": "Hf", "note": "HSE06's value rests on elemental Hf and La, and a hybrid is poorly suited to a metal with partly filled d bands. It has no larger supercell.", "r²SCAN": 1.78, "HSE06": 1.71, "rev-vdW-DF2": 1.74}, {"member": "Ta", "note": "HSE06's value rests on elemental La and Ta, and a hybrid is poorly suited to a metal with partly filled d bands. The shift of VASP's values is 0.23 eV downwards.", "r²SCAN": 4.51, "HSE06": 4.44, "rev-vdW-DF2": 4.52}, {"member": "W", "note": "HSE06's value rests on elemental La and W, and a hybrid is poorly suited to a metal with partly filled d bands. The shift of VASP's values is 0.29 eV downwards.", "r²SCAN": 8.12, "HSE06": 8.0, "rev-vdW-DF2": 8.18}, {"member": "Re", "note": "HSE06's value rests on elemental La and Re, and a hybrid is poorly suited to a metal with partly filled d bands. The shift of VASP's values is 0.33 eV downwards. HSE06 isn't given the part of the larger supercell's change that it has already gained.", "r²SCAN": 10.01, "HSE06": 9.76, "rev-vdW-DF2": 9.98}, {"member": "Pt", "note": "HSE06's value rests on elemental La and Pt, and a hybrid is poorly suited to a metal with partly filled d bands.", "r²SCAN": 11.16, "HSE06": 10.61, "rev-vdW-DF2": 10.77}, {"member": "Au", "note": "HSE06's value rests on elemental La, and a hybrid is poorly suited to a metal with partly filled d bands. It has no larger supercell.", "r²SCAN": 10.08, "HSE06": 9.86, "rev-vdW-DF2": 9.55}, {"member": "Pb", "note": "HSE06's value rests on elemental La, and a hybrid is poorly suited to a metal with partly filled d bands.", "r²SCAN": 6.6, "HSE06": 6.68, "rev-vdW-DF2": 6.19}, {"member": "Bi", "note": "HSE06's value rests on elemental La, and a hybrid is poorly suited to a metal with partly filled d bands.", "r²SCAN": 6.95, "HSE06": 7.03, "rev-vdW-DF2": 6.43}], "agreement": {"margin": 0.1, "all methods": {"on_each_member's_sign": {"agree": 47, "disagree": 1}, "on_each_pair's_order": {"agree": 1014, "disagree": 61, "too_close_to_tell": 53}}, "rev-vdW-DF2 against r²SCAN": {"on_each_member's_sign": {"agree": 48, "disagree": 0}, "on_each_pair's_order": {"agree": 1053, "disagree": 27, "too_close_to_tell": 48}, "mean_difference": -0.146, "mean_absolute_difference_as_percent_of_the_mean_size": 4.7, "mean_absolute_difference_in_changes_between_members_as_percent_of_their_mean_size": 10.7}, "HSE06 against r²SCAN": {"on_each_member's_sign": {"agree": 42, "disagree": 1}, "on_each_pair's_order": {"agree": 838, "disagree": 27, "too_close_to_tell": 38}, "mean_difference": -0.34, "mean_absolute_difference_as_percent_of_the_mean_size": 5.4, "mean_absolute_difference_in_changes_between_members_as_percent_of_their_mean_size": 12.1}}}, {"quantity": "its charge with the Fermi level in mid-gap", "methods_and_checks": ["Each member is one guest atom in a supercell at one k-point, corrected for the cell's size, and usually by a larger cell in r²SCAN, which in narrow gaps has four. With VASP its structures were searched for in PBEsol and relaxed in r²SCAN, with rVV10 where that is named. The hybrids HSE06 and DD-RSH-CAM, in our DFT code, start mainly from those and from each other's, and r²SCAN's levels are set against HSE06's band edges, so the three aren't independent. Spin–orbit coupling is left out. Where an element has several sites, members may be on different ones. A value that isn't settled is left out, and the members' own records have further doubts. On 104 measured levels r²SCAN was 14% of the gap off on average, which passed our mark. It missed on 3d metals on a site and in Ge. On 105 measured levels HSE06 was 13% of the gap off on average, which passed our mark. It missed on 3d metals on a site, on interstitials and in Ge. On 98 measured levels DD-RSH-CAM was 16% of the gap off on average, which passed our mark. It missed on 3d metals on a site, on interstitials, in Ge, on single acceptors, on interstitial hydrogen and on 3d metals. The tests of the method as it's run here weren't blind: the calculation, and our rules for which values count, were refined after results on those cases had been seen, though nothing was fitted to them. In earlier blind tests against measurement, all three passed our mark on hydrogen and missed it on single donors, and r²SCAN passed it on 3d metals and missed it on single acceptors. In the tallies, a charge of 0 or two equal charges count as too close to tell."], "members": [{"member": "Li", "note": "It has no larger supercell.", "r²SCAN": -2.0, "HSE06": -2.0, "DD-RSH-CAM": -2.0}, {"member": "Be", "note": "It has no larger supercell.", "r²SCAN": -1.0, "HSE06": -1.0, "DD-RSH-CAM": -1.0}, {"member": "B", "note": "It has no larger supercell.", "r²SCAN": 0.0, "HSE06": 0.0, "DD-RSH-CAM": 0.0}, {"member": "C", "r²SCAN": 1.0, "HSE06": 1.0, "DD-RSH-CAM": 1.0}, {"member": "Na", "r²SCAN": -2.0, "HSE06": -2.0, "DD-RSH-CAM": -2.0}, {"member": "Mg", "note": "It has no larger supercell.", "r²SCAN": -1.0, "HSE06": -1.0, "DD-RSH-CAM": -1.0}, {"member": "Si", "r²SCAN": 1.0, "HSE06": 1.0, "DD-RSH-CAM": 1.0}, {"member": "P", "r²SCAN": 0.0, "HSE06": 0.0, "DD-RSH-CAM": 2.0}, {"member": "K", "note": "It has no larger supercell.", "r²SCAN": -2.0, "HSE06": -2.0, "DD-RSH-CAM": -2.0}, {"member": "Ca", "r²SCAN": -1.0, "HSE06": -1.0, "DD-RSH-CAM": -1.0}, {"member": "Sc", "note": "It has no larger supercell.", "r²SCAN": 0.0, "HSE06": 0.0, "DD-RSH-CAM": 0.0}, {"member": "Ti", "r²SCAN": 1.0, "HSE06": 0.0, "DD-RSH-CAM": 0.0}, {"member": "V", "r²SCAN": 0.0, "HSE06": 0.0, "DD-RSH-CAM": 0.0}, {"member": "Cr", "note": "It has no larger supercell.", "r²SCAN": 0.0, "HSE06": 0.0, "DD-RSH-CAM": 0.0}, {"member": "Mn", "r²SCAN": -1.0}, {"member": "Fe", "r²SCAN": -1.0, "HSE06": -1.0, "DD-RSH-CAM": -1.0}, {"member": "Co", "note": "It has no larger supercell.", "r²SCAN": -1.0, "HSE06": -1.0, "DD-RSH-CAM": -1.0}, {"member": "Ni", "r²SCAN": -1.0, "HSE06": -1.0, "DD-RSH-CAM": -1.0}, {"member": "Cu", "r²SCAN": -2.0, "HSE06": -2.0, "DD-RSH-CAM": -1.0}, {"member": "Zn", "note": "It has no larger supercell.", "r²SCAN": -1.0, "HSE06": -1.0, "DD-RSH-CAM": -1.0}, {"member": "Ga", "note": "It has no larger supercell.", "r²SCAN": 0.0, "HSE06": 0.0, "DD-RSH-CAM": 0.0}, {"member": "Ge", "r²SCAN": -1.0, "HSE06": -1.0, "DD-RSH-CAM": -1.0}, {"member": "As", "r²SCAN": 0.0, "HSE06": 0.0, "DD-RSH-CAM": 0.0}, {"member": "Sr", "note": "It has no larger supercell.", "r²SCAN": -1.0, "HSE06": -1.0, "DD-RSH-CAM": -1.0}, {"member": "Y", "note": "It has no larger supercell.", "r²SCAN": 0.0, "DD-RSH-CAM": 0.0}, {"member": "Zr", "r²SCAN": 1.0, "HSE06": 1.0, "DD-RSH-CAM": 1.0}, {"member": "Nb", "r²SCAN": 2.0, "HSE06": 2.0, "DD-RSH-CAM": 2.0}, {"member": "Mo", "r²SCAN": 1.0, "HSE06": 1.0, "DD-RSH-CAM": 1.0}, {"member": "Ru", "r²SCAN": 0.0, "HSE06": -1.0, "DD-RSH-CAM": 0.0}, {"member": "Rh", "r²SCAN": -1.0, "HSE06": -1.0, "DD-RSH-CAM": -1.0}, {"member": "Pd", "r²SCAN": -2.0, "HSE06": -2.0, "DD-RSH-CAM": -2.0}, {"member": "Ag", "r²SCAN": -2.0, "HSE06": -2.0, "DD-RSH-CAM": -2.0}, {"member": "Cd", "r²SCAN": -1.0, "HSE06": -1.0, "DD-RSH-CAM": -1.0}, {"member": "In", "note": "It has no larger supercell.", "r²SCAN": 0.0, "DD-RSH-CAM": 0.0}, {"member": "Sn", "r²SCAN": -1.0, "HSE06": -1.0, "DD-RSH-CAM": -1.0}, {"member": "Sb", "r²SCAN": 0.0, "HSE06": 0.0, "DD-RSH-CAM": 0.0}, {"member": "Ba", "note": "It has no larger supercell.", "r²SCAN": -1.0, "HSE06": -1.0, "DD-RSH-CAM": -1.0}, {"member": "Ce", "r²SCAN": 0.0, "HSE06": 0.0, "DD-RSH-CAM": 0.0}, {"member": "Gd", "note": "Its 4f electrons are held in the core. It has no larger supercell.", "r²SCAN": 0.0, "DD-RSH-CAM": 0.0}, {"member": "Er", "note": "Its 4f electrons are held in the core. It has no larger supercell.", "r²SCAN": 0.0, "DD-RSH-CAM": 0.0}, {"member": "Hf", "note": "It has no larger supercell.", "r²SCAN": 1.0, "HSE06": 1.0, "DD-RSH-CAM": 1.0}, {"member": "Ta", "r²SCAN": 2.0, "HSE06": 2.0, "DD-RSH-CAM": 2.0}, {"member": "W", "r²SCAN": 1.0, "HSE06": 1.0, "DD-RSH-CAM": 1.0}, {"member": "Re", "note": "HSE06 isn't given the part of the larger supercell's change that it has already gained.", "r²SCAN": 1.0, "HSE06": 1.0, "DD-RSH-CAM": 1.0}, {"member": "Pt", "r²SCAN": -1.0, "HSE06": -1.0, "DD-RSH-CAM": 0.0}, {"member": "Au", "note": "It has no larger supercell.", "r²SCAN": -2.0, "HSE06": -2.0, "DD-RSH-CAM": -2.0}, {"member": "Pb", "r²SCAN": -1.0, "HSE06": -1.0, "DD-RSH-CAM": -1.0}, {"member": "Bi", "r²SCAN": 0.0, "HSE06": 0.0, "DD-RSH-CAM": 0.0}], "agreement": {"all methods": {"on_each_member's_sign": {"agree": 30, "disagree": 0, "too_close_to_tell": 17}, "on_each_pair's_order": {"agree": 754, "disagree": 8, "too_close_to_tell": 319}}, "DD-RSH-CAM against r²SCAN": {"on_each_member's_sign": {"agree": 30, "disagree": 0, "too_close_to_tell": 17}, "on_each_pair's_order": {"agree": 768, "disagree": 8, "too_close_to_tell": 305}, "mean_difference": 0.0638, "mean_absolute_difference_as_percent_of_the_mean_size": 12.2, "mean_absolute_difference_in_changes_between_members_as_percent_of_their_mean_size": 17.4}, "HSE06 against r²SCAN": {"on_each_member's_sign": {"agree": 31, "disagree": 0, "too_close_to_tell": 12}, "on_each_pair's_order": {"agree": 668, "disagree": 0, "too_close_to_tell": 235}, "mean_difference": -0.0465, "mean_absolute_difference_as_percent_of_the_mean_size": 4.9, "mean_absolute_difference_in_changes_between_members_as_percent_of_their_mean_size": 7.3}}}, {"quantity": "the distance from the guest to its nearest atom at that charge, in Å", "methods_and_checks": ["It is VASP's, in the first supercell, after a search in PBEsol, and wasn't checked against measurement. Each functional relaxes from the last one's structure, and stops once it's predicted to gain under 8 meV more (16 in r²SCAN, after its first step), so distances may be a few hundredths of an Å off its own minimum, or still the last one's."], "members": [{"member": "Li", "note": "It has no larger supercell.", "r²SCAN": 2.15}, {"member": "Be", "note": "It has no larger supercell.", "r²SCAN": 1.57}, {"member": "B", "note": "It has no larger supercell.", "r²SCAN": 1.38}, {"member": "C", "r²SCAN": 1.28}, {"member": "Na", "r²SCAN": 2.55}, {"member": "Mg", "note": "It has no larger supercell.", "r²SCAN": 2.23}, {"member": "Si", "r²SCAN": 1.72}, {"member": "P", "r²SCAN": 1.68}, {"member": "K", "note": "It has no larger supercell.", "r²SCAN": 2.62}, {"member": "Ca", "r²SCAN": 2.5}, {"member": "Sc", "note": "It has no larger supercell.", "r²SCAN": 2.24}, {"member": "Ti", "r²SCAN": 1.87}, {"member": "V", "r²SCAN": 1.99}, {"member": "Cr", "note": "It has no larger supercell.", "r²SCAN": 1.9}, {"member": "Mn", "r²SCAN": 2.21}, {"member": "Fe", "r²SCAN": 2.06}, {"member": "Co", "note": "It has no larger supercell.", "r²SCAN": 2.13}, {"member": "Ni", "r²SCAN": 2.03}, {"member": "Cu", "r²SCAN": 2.14}, {"member": "Zn", "note": "It has no larger supercell.", "r²SCAN": 2.09}, {"member": "Ga", "note": "It has no larger supercell.", "r²SCAN": 1.96}, {"member": "Ge", "r²SCAN": 2.07}, {"member": "As", "r²SCAN": 1.88}, {"member": "Sr", "note": "It has no larger supercell.", "r²SCAN": 2.58}, {"member": "Y", "note": "It has no larger supercell.", "r²SCAN": 2.38}, {"member": "Zr", "r²SCAN": 2.24}, {"member": "Nb", "r²SCAN": 2.02}, {"member": "Mo", "r²SCAN": 2.0}, {"member": "Ru", "r²SCAN": 1.98}, {"member": "Rh", "r²SCAN": 2.12}, {"member": "Pd", "r²SCAN": 2.34}, {"member": "Ag", "r²SCAN": 2.59}, {"member": "Cd", "r²SCAN": 2.41}, {"member": "In", "note": "It has no larger supercell.", "r²SCAN": 2.27}, {"member": "Sn", "r²SCAN": 2.57}, {"member": "Sb", "r²SCAN": 2.22}, {"member": "Ba", "note": "It has no larger supercell.", "r²SCAN": 2.63}, {"member": "Ce", "r²SCAN": 2.49}, {"member": "Gd", "note": "Its 4f electrons are held in the core. It has no larger supercell.", "r²SCAN": 2.39}, {"member": "Er", "note": "Its 4f electrons are held in the core. It has no larger supercell.", "r²SCAN": 2.37}, {"member": "Hf", "note": "It has no larger supercell.", "r²SCAN": 2.2}, {"member": "Ta", "r²SCAN": 2.02}, {"member": "W", "r²SCAN": 1.99}, {"member": "Re", "note": "HSE06 isn't given the part of the larger supercell's change that it has already gained.", "r²SCAN": 1.98}, {"member": "Pt", "r²SCAN": 2.1}, {"member": "Au", "note": "It has no larger supercell.", "r²SCAN": 2.55}, {"member": "Pb", "r²SCAN": 2.6}, {"member": "Bi", "r²SCAN": 2.41}]}]}